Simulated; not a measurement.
{"formula": "Mg2AgZn16", "space_group": "R3m", "property": "plasma frequency and Fermi velocity", "method": {"name": "r²SCAN", "program": "The DFT code and BoltzTraP2 26.3.1", "known_error": "In our tests on 28 metals, its plasma frequencies missed the measured ones by 13% in the median and were mostly too high, most of all in the magnets Fe and FeSn, at 1.7 and 2.6 times the measured."}, "notes": ["BoltzTraP2 interpolated the bands from 4879 irreducible k-points. The sums over the Fermi surface are at 300 K, without spin–orbit coupling. The plasma frequency is Drude's, unscreened. All electrons are taken to have one mean free path λ, which isn't calculated. Correlations that make electrons heavier are left out."], "structure": {"cell": {"a": 8.891, "c": 12.784}, "sites": [["Mg", "3a", 0, 0, 0], ["Mg", "3a", 0, 0, 0.3031], ["Ag", "3a", 0, 0, 0.5458], ["Zn", "3a", 0, 0, 0.7631], ["Zn", "9b", 0.1619, 0.8381, 0.1355], ["Zn", "9b", 0.1688, 0.8312, 0.4826], ["Zn", "9b", 0.1713, 0.8287, 0.8285], ["Zn", "18c", 0.0294, 0.362, 0.3154]], "relaxed_in": "r²SCAN", "starting_structure": "a calculated one from the Alexandria database"}, "values": {"plasma_frequency_eV": 5.6, "rms_fermi_velocity_1e5_m_per_s": 8.29, "resistivity_times_mean_free_path_1e-16_ohm_m2": 14.0, "lowest_plasma_frequency_eV": 5.41, "highest_plasma_frequency_eV": 5.7, "resistivity_times_mean_free_path_along_best_axis_1e-16_ohm_m2": 13.8, "resistivity_times_mean_free_path_along_worst_axis_1e-16_ohm_m2": 14.5}, "ground_state": {"method": "r²SCAN", "program": "dft", "energy_above_hull_meV_per_atom": 40, "magnetic_order": "none"}, "notes_on_the_results": {"notes": ["The plasma frequency is 5.70 eV in the ab plane and 5.41 along c, with a root mean square of 5.60. On their own k-mesh, these sums have 0.27 states per eV and atom at the Fermi level.", "The resistivity times λ is 13.8 × 10⁻¹⁶ Ω m² in the ab plane and 14.5 along c, with a harmonic mean of 14.0."]}, "run_times": {"this_property": ["r²SCAN single point with band energies, 14 runs (19 atoms, 175 k-points): from 13 s (bands at 44 k-points) to 4.9 min (bands at 897 k-points) on 16 vCPUs, summing to 29 min.", "BoltzTraP2, band interpolation and Boltzmann transport, 5 runs (19 atoms): from 5 s (7 bands, 44 irreducible k-points) to 23 s (8 bands, 1,794 irreducible k-points) on 4 vCPUs (AMD EPYC), summing to 48 s.", "BoltzTraP2, band interpolation and Boltzmann transport (19 atoms, 8 bands, 4,879 irreducible k-points): 1.9 min on 32 vCPUs (AMD EPYC).", "Together these used 8.9 vCPU-hours."]}}